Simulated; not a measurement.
{"formula": "FeP3O11", "space_group": "C2/c", "property": "phonon spectrum", "method": {"name": "harmonic phonons by finite displacements in r²SCAN+U", "program": "The DFT code for the forces and phonopy 4.13 for the dynamical matrices, with our own scripts for the force constants, their interpolation and the sums", "known_error": "In our tests of r²SCAN on magnetic insulators, mostly with a U, the highest optical frequency at Γ, without any longitudinal shift, was typically 1% from the measured one and at worst 35% (17 crystals), and the entropy, which lacks the spins' part, up to 22% too low (4). Those tests had phonopy's usual interpolation, and not this one, which hasn't been tested against measurement. It's least sure for the softest sound waves, which it can make too stiff or too soft, and so for the displacements, above all in layers, chains or molecules."}, "notes": ["The force constants are from frozen waves at 6 distinct wavevectors, on a superlattice that is at least 14 Å across.", "The LO–TO splitting is from Born charges and ε∞ found by perturbation theory with PBEsol+U, on the crystal as relaxed in PBEsol+U, with a U of 3.5 eV on Fe, so the longitudinal modes and the highest frequency are less sure than the rest.", "The sums over the modes are given whether or not the crystal survives to each temperature, and leave out anharmonicity, thermal expansion and the spins' part.", "An instability between the calculated wavevectors could be missed, as could a weak one to a uniform strain.", "The Debye temperature is that of a Debye spectrum with the same mean frequency, and can lie far from the usual one, which rests on the sound waves.", "Wavevectors q are in the reciprocal axes of the conventional cell.", "The remaining notes are on the crystal's structure and ground state.", "In our tests on oxides, the gap in r²SCAN with a U missed measured ones by 0.5 eV on average, and was about as often too wide as too narrow.", "r²SCAN+U can choose the wrong magnetic order, or give one to a crystal that really has none."], "values": {"has_imaginary_modes": false, "highest_frequency_cm-1": 1355, "optical_frequencies_at_gamma_cm-1": [31, 81, 84, 100, 133, 137, 140, 150, 153, 158, 160, 181, 186, 190, 199, 208, 218, 224, 229, 238, 242, 256, 264, 271, 278, 278, 297, 298, 301, 322, 327, 334, 344, 350, 356, 357, 361, 374, 391, 409, 433, 440, 447, 460, 468, 477, 481, 487, 493, 520, 522, 530, 538, 589, 594, 596, 596, 627, 627, 665, 665, 713, 719, 740, 743, 783, 786, 818, 839, 898, 902, 940, 942, 953, 960, 1077, 1083, 1099, 1101, 1144, 1172, 1214, 1223, 1242, 1246, 1247, 1355], "frequencies_at_zone_boundary_cm-1": {"q = (1, 0, 1/2)": [31, 31, 81, 81, 103, 103, 125, 125, 130, 130, 139, 139, 157, 157, 169, 169, 192, 192, 229, 229, 240, 240, 244, 244, 251, 251, 269, 269, 287, 287, 296, 296, 315, 315, 336, 336, 350, 350, 361, 361, 393, 393, 427, 427, 430, 430, 476, 476, 484, 484, 490, 490, 539, 539, 546, 546, 586, 586, 595, 595, 627, 627, 668, 668, 714, 714, 739, 739, 787, 787, 830, 830, 919, 919, 942, 942, 968, 968, 1082, 1082, 1113, 1113, 1154, 1154, 1228, 1228, 1239, 1239, 1324, 1324], "q = (1/2, 1/2, 1/2)": [32, 51, 71, 74, 84, 87, 97, 102, 119, 120, 147, 149, 166, 177, 180, 185, 200, 202, 208, 220, 225, 238, 239, 243, 252, 253, 274, 278, 289, 290, 295, 312, 317, 322, 338, 338, 346, 348, 360, 365, 384, 395, 411, 434, 435, 439, 469, 474, 476, 480, 488, 490, 519, 536, 537, 562, 587, 593, 594, 599, 626, 627, 664, 670, 713, 717, 741, 742, 784, 787, 828, 833, 904, 908, 943, 944, 967, 975, 1078, 1081, 1100, 1111, 1150, 1167, 1221, 1224, 1245, 1250, 1311, 1333], "q = (1/2, 1/2, 0)": [37, 58, 70, 76, 90, 92, 99, 109, 122, 127, 137, 155, 155, 172, 175, 186, 194, 204, 215, 225, 229, 235, 236, 247, 252, 255, 266, 281, 284, 291, 299, 303, 316, 324, 335, 343, 348, 348, 361, 362, 385, 392, 423, 426, 431, 451, 470, 473, 474, 476, 493, 493, 524, 533, 538, 560, 587, 589, 598, 598, 626, 627, 664, 670, 712, 719, 740, 741, 782, 790, 819, 839, 901, 911, 943, 944, 959, 986, 1079, 1080, 1100, 1111, 1153, 1163, 1220, 1225, 1240, 1247, 1323, 1324], "q = (1, 0, 0)": [41, 61, 64, 88, 90, 95, 101, 116, 121, 137, 145, 146, 148, 175, 182, 185, 188, 198, 199, 226, 229, 236, 237, 248, 259, 262, 269, 283, 285, 288, 293, 296, 310, 330, 334, 344, 347, 347, 358, 366, 391, 396, 417, 422, 425, 441, 470, 481, 483, 487, 487, 491, 538, 541, 541, 549, 583, 591, 591, 595, 626, 629, 663, 676, 710, 719, 738, 740, 783, 791, 820, 837, 906, 933, 941, 943, 964, 971, 1080, 1085, 1102, 1122, 1149, 1161, 1224, 1230, 1247, 1253, 1290, 1337], "q = (0, 0, 1/2)": [50, 50, 57, 57, 75, 75, 100, 100, 118, 118, 150, 150, 173, 173, 182, 182, 206, 206, 225, 225, 227, 227, 231, 231, 260, 260, 273, 273, 285, 285, 319, 319, 324, 324, 341, 341, 349, 349, 362, 362, 384, 384, 420, 420, 444, 444, 470, 470, 474, 474, 496, 496, 526, 526, 531, 531, 590, 590, 598, 598, 627, 627, 666, 666, 716, 716, 743, 743, 784, 784, 834, 834, 900, 900, 941, 941, 957, 957, 1080, 1080, 1102, 1102, 1159, 1159, 1221, 1221, 1243, 1243, 1345, 1345]}, "dispersion_cm-1": {"(ζ, 0, 0)": {"ζ = 0": [0, 0, 0, 31, 81, 84, 99, 133, 137, 140, 150, 153, 158, 160, 181, 186, 190, 200, 208, 218, 224, 229, 242, 248, 264, 266, 271, 278, 290, 298, 301, 306, 322, 327, 334, 345, 350, 356, 357, 362, 374, 391, 409, 438, 445, 447, 460, 468, 477, 481, 493, 510, 520, 522, 530, 553, 589, 594, 596, 596, 627, 627, 665, 675, 713, 719, 740, 743, 783, 786, 820, 839, 898, 936, 940, 942, 953, 960, 1077, 1083, 1099, 1127, 1144, 1172, 1214, 1242, 1246, 1247, 1278, 1355], "ζ = 1/2*": [41, 42, 61, 75, 90, 90, 105, 114, 121, 133, 136, 136, 168, 172, 183, 187, 187, 202, 207, 211, 231, 237, 246, 246, 258, 263, 273, 278, 291, 293, 298, 299, 311, 328, 336, 344, 346, 349, 360, 362, 384, 391, 426, 429, 433, 436, 467, 471, 478, 482, 493, 503, 529, 533, 538, 548, 588, 592, 594, 595, 626, 627, 664, 676, 712, 719, 740, 741, 783, 788, 820, 839, 901, 933, 940, 943, 960, 966, 1081, 1081, 1102, 1124, 1145, 1168, 1220, 1234, 1247, 1250, 1285, 1347], "ζ = 1": [41, 61, 64, 88, 90, 95, 101, 116, 121, 137, 145, 146, 148, 175, 182, 185, 188, 198, 199, 226, 229, 236, 237, 248, 259, 262, 269, 283, 285, 288, 293, 296, 310, 330, 334, 344, 347, 347, 358, 366, 391, 396, 417, 422, 425, 441, 470, 481, 483, 487, 487, 491, 538, 541, 541, 549, 583, 591, 591, 595, 626, 629, 663, 676, 710, 719, 738, 740, 783, 791, 820, 837, 906, 933, 941, 943, 964, 971, 1080, 1085, 1102, 1122, 1149, 1161, 1224, 1230, 1247, 1253, 1290, 1337]}, "(0, ζ, 0)": {"ζ = 0": [0, 0, 0, 31, 81, 84, 99, 133, 137, 140, 151, 153, 158, 164, 182, 186, 190, 199, 208, 224, 225, 229, 238, 242, 256, 264, 271, 277, 294, 297, 301, 301, 324, 327, 334, 344, 350, 357, 357, 361, 374, 402, 409, 433, 440, 447, 460, 468, 479, 486, 487, 493, 520, 522, 538, 555, 589, 595, 596, 596, 627, 627, 665, 665, 713, 719, 740, 743, 783, 791, 818, 839, 898, 902, 940, 945, 953, 993, 1077, 1084, 1099, 1101, 1154, 1172, 1214, 1223, 1242, 1246, 1295, 1355], "ζ = 1/2*": [41, 55, 57, 65, 76, 106, 107, 114, 118, 134, 140, 153, 158, 168, 177, 192, 195, 199, 210, 212, 226, 238, 245, 247, 250, 255, 268, 283, 288, 292, 299, 300, 314, 328, 331, 345, 348, 348, 358, 363, 385, 398, 416, 428, 433, 439, 468, 471, 477, 484, 488, 495, 529, 531, 542, 552, 589, 594, 595, 596, 626, 628, 662, 672, 712, 719, 740, 742, 782, 790, 819, 836, 901, 914, 943, 944, 957, 989, 1078, 1082, 1100, 1111, 1147, 1167, 1219, 1226, 1239, 1249, 1312, 1332], "ζ = 1": [41, 61, 64, 88, 90, 95, 101, 116, 121, 137, 145, 146, 148, 175, 182, 185, 188, 198, 199, 226, 229, 236, 237, 248, 259, 262, 269, 283, 285, 288, 293, 296, 310, 330, 334, 344, 347, 347, 358, 366, 391, 396, 417, 422, 425, 441, 470, 481, 483, 487, 487, 491, 538, 541, 541, 549, 583, 591, 591, 595, 626, 629, 663, 676, 710, 719, 738, 740, 783, 791, 820, 837, 906, 933, 941, 943, 964, 971, 1080, 1085, 1102, 1122, 1149, 1161, 1224, 1230, 1247, 1253, 1290, 1337]}, "(0, 0, ζ)": {"ζ = 0": [0, 0, 0, 31, 81, 84, 99, 133, 137, 140, 150, 153, 158, 160, 181, 186, 190, 201, 208, 218, 224, 230, 241, 242, 260, 264, 271, 278, 287, 298, 301, 322, 327, 333, 334, 345, 350, 356, 357, 361, 374, 391, 409, 435, 444, 447, 460, 468, 477, 481, 493, 500, 520, 522, 530, 538, 589, 594, 596, 597, 627, 627, 665, 666, 713, 719, 740, 745, 783, 786, 827, 839, 898, 902, 940, 942, 953, 960, 1077, 1083, 1099, 1105, 1144, 1172, 1214, 1228, 1242, 1247, 1334, 1355], "ζ = 1/4*": [30, 30, 42, 43, 78, 81, 99, 119, 123, 134, 143, 155, 165, 173, 178, 185, 195, 207, 212, 220, 225, 228, 237, 241, 258, 266, 271, 274, 285, 288, 312, 322, 324, 331, 336, 345, 347, 353, 360, 362, 378, 389, 412, 430, 444, 446, 463, 470, 476, 477, 494, 499, 522, 525, 529, 536, 589, 592, 597, 597, 627, 627, 665, 666, 714, 718, 741, 745, 783, 785, 829, 838, 898, 901, 940, 942, 954, 959, 1078, 1082, 1100, 1104, 1149, 1169, 1216, 1226, 1241, 1246, 1337, 1352], "ζ = 1/2": [50, 50, 57, 57, 75, 75, 100, 100, 118, 118, 150, 150, 173, 173, 182, 182, 206, 206, 225, 225, 227, 227, 231, 231, 260, 260, 273, 273, 285, 285, 319, 319, 324, 324, 341, 341, 349, 349, 362, 362, 384, 384, 420, 420, 444, 444, 470, 470, 474, 474, 496, 496, 526, 526, 531, 531, 590, 590, 598, 598, 627, 627, 666, 666, 716, 716, 743, 743, 784, 784, 834, 834, 900, 900, 941, 941, 957, 957, 1080, 1080, 1102, 1102, 1159, 1159, 1221, 1221, 1243, 1243, 1345, 1345]}}, "density_of_states": {"bin_width_cm-1": 100, "percent_of_modes": [7, 12, 15, 12, 11, 9, 4, 7, 2, 6, 2, 4, 5, 2]}, "mean_frequency_cm-1": 524, "mean_frequency_by_element_cm-1": {"Fe": 251, "P": 630, "O": 520}, "debye_temperature_of_the_mean_frequency_K": 1005, "widest_gap_cm-1": 83, "branch_groups": [{"branches": 40, "range_cm-1": [0, 366], "kinetic_energy_percent": {"O": 73, "P": 14, "Fe": 13}}, {"branches": 2, "range_cm-1": [374, 402], "kinetic_energy_percent": {"O": 82, "P": 13}}, {"branches": 4, "range_cm-1": [409, 451], "kinetic_energy_percent": {"O": 67, "P": 27}}, {"branches": 10, "range_cm-1": [460, 562], "kinetic_energy_percent": {"O": 76, "P": 21}}, {"branches": 4, "range_cm-1": [583, 599], "kinetic_energy_percent": {"O": 75, "P": 23}}, {"branches": 2, "range_cm-1": [626, 629], "kinetic_energy_percent": {"O": 92}}, {"branches": 2, "range_cm-1": [662, 676], "kinetic_energy_percent": {"O": 95}}, {"branches": 2, "range_cm-1": [710, 719], "kinetic_energy_percent": {"O": 63, "P": 36}}, {"branches": 2, "range_cm-1": [738, 745], "kinetic_energy_percent": {"O": 69, "P": 31}}, {"branches": 2, "range_cm-1": [782, 791], "kinetic_energy_percent": {"O": 65, "P": 34}}, {"branches": 2, "range_cm-1": [818, 840], "kinetic_energy_percent": {"P": 51, "O": 49}}, {"branches": 4, "range_cm-1": [898, 945], "kinetic_energy_percent": {"O": 88, "P": 12}}, {"branches": 2, "range_cm-1": [953, 993], "kinetic_energy_percent": {"O": 78, "P": 21}}, {"branches": 2, "range_cm-1": [1076, 1085], "kinetic_energy_percent": {"O": 83, "P": 17}}, {"branches": 2, "range_cm-1": [1099, 1127], "kinetic_energy_percent": {"O": 78, "P": 22}}, {"branches": 2, "range_cm-1": [1144, 1172], "kinetic_energy_percent": {"O": 71, "P": 29}}, {"branches": 4, "range_cm-1": [1214, 1253], "kinetic_energy_percent": {"O": 56, "P": 44}}, {"branches": 2, "range_cm-1": [1279, 1355], "kinetic_energy_percent": {"O": 57, "P": 43}}], "zero_point_energy_meV_per_atom": 97.4, "vibrational_free_energy_meV_per_atom": {"50 K": 97, "100 K": 96, "200 K": 89, "298 K": 76, "600 K": 6, "1000 K": -137}, "vibrational_entropy_J_per_K_mol_atoms": {"50 K": 1.2, "100 K": 3.9, "200 K": 9.9, "298 K": 15.3, "600 K": 28.3, "1000 K": 39.8}, "isochoric_heat_capacity_J_per_K_mol_atoms": {"50 K": 2.3, "100 K": 5.8, "200 K": 11.7, "298 K": 15.6, "600 K": 21.2, "1000 K": 23.4}, "isochoric_specific_heat_at_298_K_J_per_g_K": 0.719, "mean_on_site_force_constant_N_per_m": {"Fe": 262, "P": 1012, "O": 365}, "rms_displacement_along_one_axis_at_298_K_Å": {"Fe": 0.092, "P": 0.093, "O": 0.121}, "rms_displacement_along_one_axis_at_0_K_Å": {"Fe": 0.042, "P": 0.044, "O": 0.062}, "rms_displacement_by_axis_at_298_K_Å": {"Fe": {"a": 0.09, "b": 0.101, "c": 0.09}, "P": {"a": 0.089, "b": 0.099, "c": 0.094}, "O": {"a": 0.119, "b": 0.119, "c": 0.13}}}, "structure": {"cell": {"a": 12.138, "b": 7.691, "c": 9.077, "beta": 108.86}, "sites": [["Fe", "4c", 0.25, 0.25, 0], ["P", "4e", 0, 0.6806, 0.25], ["P", "8f", 0.1651, 0.4097, 0.2941], ["O", "4e", 0, 0.1815, 0.25], ["O", "8f", 0.0775, 0.4506, 0.686], ["O", "8f", 0.0781, 0.2224, 0.8858], ["O", "8f", 0.083, 0.29, 0.3632], ["O", "8f", 0.2179, 0.3085, 0.1955], ["O", "8f", 0.241, 0.5023, 0.9379]], "relaxed_in": "r²SCAN+U (U = 2.5 eV on Fe)", "starting_structure": "a calculated one from the Alexandria database"}, "ground_state": {"method": "r²SCAN+U", "program": "dft", "energy_above_hull_meV_per_atom": 129, "magnetic_order": "antiferromagnetic"}, "notes_on_the_results": {"notes": ["For the interpolation, each force constant, apart from the dipoles' part, which is summed by Ewald's method, is shared among its pair's periodic images, with weights that fall as the seventh power of their distance, and the shares are then adjusted to meet Born and Huang's conditions of rotational invariance and zero stress. That leaves the modes at the superlattice's own wavevectors as they were calculated.", "The optical frequencies at Γ are without the shift of the longitudinal modes, which takes none above the highest.", "The zone's boundary is listed only where a wave doubles the cell. The softest mode there has 66% of its kinetic energy on O, 21% on P and 13% on Fe. O moves furthest.", "The forces are those of its calculated antiferromagnetic order at 0 K.", "The dispersion's lines are in the reciprocal axes of the conventional cell, and run from Γ up to the wave that doubles the primitive cell. A point with * is interpolated, which is least sure for the lowest branches, and can make a real mode imaginary, or an imaginary one real. At ζ = 0 the longitudinal modes have their shift for that direction."]}, "run_times": {"this_property": ["r²SCAN+U single point, 216 runs (spin-polarised): from 26 s (30 atoms, 4×4×4 k-mesh) to 2.4 min (60 atoms, 32 k-points) on 16 vCPUs, summing to 4.1 h.", "PBEsol+U single point, 2 runs (30 atoms, spin-polarised): 7 s (24 k-points) and 40 s (96 k-points) on 16 vCPUs (Intel Xeon).", "PBEsol+U relaxation (30 atoms, 24 k-points, spin-polarised, 9 steps): 21 s on 16 vCPUs (Intel Xeon).", "PBEsol+U single point with band energies, 2 runs (30 atoms, 96 k-points, spin-polarised): 43 s (bands at 104 k-points) and 59 s (bands at 71 k-points) on 16 vCPUs (Intel Xeon).", "PBEsol+U DFPT permittivity and Born charges with their ground state (30 atoms, 45 k-points, further k-points of its own for the field's response, spin-polarised): 2.4 min on 16 vCPUs (Intel Xeon).", "phonopy, phonon spectrum and thermal properties from given force constants (30 atoms): 10 s on 4 vCPUs (AMD EPYC).", "phonopy, phonon spectrum and thermal properties from given force constants (30 atoms): 69 s on 1 vCPU (Intel Xeon).", "phonopy, phonon density of states from given force constants (30 atoms): 20 s on 1 vCPU (Intel Xeon).", "phonopy, phonon dispersion from given force constants (30 atoms): 1 s on 1 vCPU (Intel Xeon).", "Together these used 66 vCPU-hours."]}}